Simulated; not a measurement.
{"formula": "Sr8MgZn2", "space_group": "C2/m", "property": "orbital make-up of the electronic states", "method": {"name": "r²SCAN, with Löwdin's projections of the states", "program": "our DFT code", "known_error": "In our tests on 61 crystals, our DFT code and VASP agreed within 0.05 eV on a centre and 1 point on a share nine times in ten, but another choice of orbitals often changes a share by 10 to 60% of itself, and typically moves a centre by 0.1 eV, or by 0.3 for an early metal's d and 0.7 for a metal's p."}, "notes": ["Our DFT code projects the states on free atoms' orbitals, made orthogonal by Löwdin's method, and our own script averages over energy, so counts and shares are approximate.", "The remaining notes are on the crystal's structure and ground state.", "r²SCAN can give a metal moments that are too large, or that the real one lacks, and can choose the wrong order."], "caution": "Some of these results are doubtful; see the notes after them.", "structure": {"cell": {"a": 10.31, "b": 15.125, "c": 6.317, "beta": 104.47}, "sites": [["Sr", "4g", 0, 0.2439, 0], ["Sr", "4i", 0.377, 0, 0.2003], ["Sr", "8j", 0.1951, 0.1309, 0.5882], ["Mg", "2a", 0, 0, 0], ["Zn", "4h", 0, 0.3158, 0.5]], "relaxed_in": "r²SCAN", "starting_structure": "a calculated one from the Alexandria database"}, "values": {"filled_shells": null, "shares_at_the_fermi_level_percent": null}, "ground_state": {"method": "r²SCAN", "program": "our DFT code", "energy_above_hull_meV_per_atom": 63, "magnetic_order": "antiferromagnetic"}, "notes_on_the_results": {"notes": ["A run for this analysis departs from the ground state's: a moment differs by 0.23 μB. So one of the two isn't converged, or they are in different states. For that reason its figures, which follow, don't count as the crystal's values. Filled states per atom, of the shells that this analysis covers, with their centre, and in brackets their mean energies around the 10% and the 90% mark: Zn 3d, 10.0 electrons at −7.18 eV (−7.22 to −7.14). Energies are from the Fermi level, and states are counted down to −17 eV. A shell may have gaps between its marks, and a little weight in a distant band can pull either one far out.", "A run for this analysis departs from the ground state's: a moment differs by 0.23 μB. So one of the two isn't converged, or they are in different states. For that reason its figures, which follow, don't count as the crystal's values. States at the Fermi level, per eV and per atom of each element: Sr 4d 0.701 and Zn 3d 0.003. So the states there are 72% Sr 4d and 28% in other orbitals. The d shell of Sr is wide enough to take in part of its neighbours' states, so its share can be too high. All the states, of both spins, per eV and atom: 0.712 at the Fermi level. Below it they average 1.058 over 0.3 eV and 0.682 over 1.5 eV, and above it 1.052 and 1.180. Averaged over about 0.1 eV, the curve that gives those means has 1.195 at its own Fermi level, so the figures at the Fermi level depend much on how the states are smeared and sampled. Within 1.5 eV of the Fermi level, and averaged over about 0.1 eV, that density is highest (1.40) at +0.75 eV. It is lowest (0.38) at −1.40 eV."]}, "run_times": {"this_property": ["Our DFT code, r²SCAN single point with density of states, 6 runs (22 atoms, 384-point k-mesh for the density of states, spin-polarised): from 7.5 min (75 k-points) to 20 min (245 k-points) on 16 vCPUs (AMD EPYC), summing to 78 min.", "Our DFT code, r²SCAN single point with density of states, 2 runs (22 atoms, 245 k-points, 384-point k-mesh for the density of states, spin-polarised): 10 min each on 32 vCPUs (Intel Xeon).", "Together these used 32 vCPU-hours.", "Of these, the runs added for the analysis of the shells (methods run: r²SCAN) used 16 vCPU-hours.", "Of these, the runs added for the analysis of the Fermi level (methods run: r²SCAN) used 16 vCPU-hours.", "A calculation may also rest on runs that weren't added for it."]}}